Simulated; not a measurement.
{"formula": "Ba5PdAg", "space_group": "P2_1/m", "property": "orbital make-up of the electronic states", "method": {"name": "r²SCAN, with Löwdin's projections of the states", "program": "our DFT code", "known_error": "In our tests on 61 crystals, our DFT code and VASP agreed within 0.05 eV on a centre and 1 point on a share nine times in ten, but another choice of orbitals often changes a share by 10 to 60% of itself, and typically moves a centre by 0.1 eV, or by 0.3 for an early metal's d and 0.7 for a metal's p."}, "notes": ["Our DFT code projects the states on free atoms' orbitals, made orthogonal by Löwdin's method, and our own script averages over energy, so counts and shares are approximate.", "A shell's centre is the mean energy of the middle 80% of its filled states, over all its element's atoms, and its marks are the means around their 10% and 90% points. Its count includes its share of the bonds, so a formally empty shell has one too.", "Energies are from the Fermi level, and states are counted down to −12 eV, or −17 for Ba 5p. A shell may have gaps between its marks, so its centre is a mean and needn't be a level. Weight in a distant band can pull a mark far out, and the centre too.", "Densities of states are of both spins, and are converged to about 5%, except beside narrow peaks and in dips. Those at the Fermi level are averaged over about 0.1 eV, so beside a steep edge they take in its tail.", "The rest of the states lies in shells that aren't named, such as most elements' outer s, or in no orbital, as between the atoms. Most metals' empty p shells aren't projected on, so their neighbours' counts and shares take in part of that weight.", "The empty d shell of Ba is projected on for the shares, and not for the counts.", "The d shell of Ba is wide enough to take in part of the neighbours' states, so its weight at the Fermi level can be too high.", "These states are calculated without spin–orbit coupling, which would split Ba 5p.", "The remaining notes are on the crystal's structure and ground state.", "r²SCAN can give a metal moments that are too large, or that the real one lacks, and can choose the wrong order."], "caution": "The crystal's structure or ground state is in some doubt; see the notes after the results.", "structure": {"cell": {"a": 10.503, "b": 4.772, "c": 13.532, "beta": 89.43}, "sites": [["Ba", "2e", 0.0213, 0.25, 0.1463], ["Ba", "2e", 0.3241, 0.25, 0.7789], ["Ba", "2e", 0.3516, 0.25, 0.3535], ["Ba", "2e", 0.6543, 0.25, 0.9437], ["Ba", "2e", 0.875, 0.25, 0.4332], ["Pd", "2e", 0.5034, 0.25, 0.1514], ["Ag", "2e", 0.9175, 0.25, 0.681]], "relaxed_in": "r²SCAN", "starting_structure": "a calculated one from the Alexandria database"}, "values": {"filled_shells": {"Ba 5p": {"electrons_per_atom": 6.0, "centre_eV": -14.57, "lower_mark_eV": -14.9, "upper_mark_eV": -14.2}, "Pd 4d": {"electrons_per_atom": 9.7, "centre_eV": -2.99, "lower_mark_eV": -3.2, "upper_mark_eV": -2.9}, "Ag 4d": {"electrons_per_atom": 9.9, "centre_eV": -4.79, "lower_mark_eV": -4.9, "upper_mark_eV": -4.7}}, "states_at_the_fermi_level_per_eV_per_atom": 0.61, "mean_states_per_eV_per_atom_in_ranges_from_the_fermi_level": {"−1.5 to 0 eV": 0.65, "−0.3 to 0 eV": 0.69, "0 to 0.3 eV": 0.78, "0 to 1.5 eV": 1.5}, "shares_at_the_fermi_level_percent": {"Ba 5d": 78, "Pd 4d": 1, "the rest": 21}, "states_at_the_fermi_level_per_eV_per_atom_of_its_element": {"Ba 5d": 0.67, "Pd 4d": 0.029, "Ag 4d": 0.017}}, "ground_state": {"method": "r²SCAN", "program": "our DFT code", "energy_above_hull_meV_per_atom": 36, "magnetic_order": "antiferromagnetic"}, "notes_on_the_results": {"notes": ["Within 1.5 eV of the Fermi level the density of states, per eV and atom and averaged over about 0.1 eV, is highest (1.96) at +1.05 eV. Within 1.5 eV of the Fermi level it is lowest (0.15) at the lower end of that range.", "The remaining notes are on the crystal's structure and ground state.", "The crystal's relaxation moved far from the starting structure."]}, "run_times": {"this_property": ["Our DFT code, r²SCAN single point with density of states, with its SCF unconverged, 2 runs (28 atoms, 72 k-points, 280-point k-mesh for the density of states, spin-polarised): 7.8 to 11 min each on 16 vCPUs (AMD EPYC).", "Our DFT code, r²SCAN single point with density of states, 2 runs (28 atoms, 72 k-points, 280-point k-mesh for the density of states, spin-polarised): 14 to 15 min each on 32 vCPUs (AMD EPYC).", "Together these used 20 vCPU-hours.", "Of these, the runs added for the analysis of the shells (methods run: r²SCAN) used 9.9 vCPU-hours.", "Of these, the runs added for the analysis of the Fermi level (methods run: r²SCAN) used 10 vCPU-hours.", "A calculation may also rest on runs that weren't added for it."]}}